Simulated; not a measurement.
{"step": "CH3CNHCH2* → CH3CNHCH* + H*", "face": "Ru(10-15)", "about": "Part of a network of reactions for the thermal atomic layer deposition of Ru on itself. The slab was cut from the crystal at rev-vdW-DF2's lattice (a = 2.711, c = 4.276 Å), and is 7.2 Å thick, with its lowest 50% of atoms held. It has narrow (0001) terraces, between steps of both close-packed sorts. In rev-vdW-DF2's tests of this slab with Cl, CO and an adatom, a finer k-mesh than the energies' moved an energy of adsorption by up to 0.01 eV (0.6%), a wider cell (where the site was the same) by 0.01 eV (0.6%), and more held layers by 0.13 eV (7.0%), where the percentages are of those energies' mean size.", "method": "Plane-wave PAW DFT in our DFT code. rev-vdW-DF2 made the structures and vibrations, from starts that learned potentials proposed, and r²SCAN+rVV10, optB88-vdW and RPBE are single points on those structures. optB88-vdW is close kin to rev-vdW-DF2, so their agreement shows little, and RPBE has no dispersion, so it binds large fragments too weakly. A star marks what is adsorbed. Each fragment is alone in its cell on a clean face, where a film that grows is crowded and rough. Energies are electronic, with no zero-point energy unless they say so. The slab is Ru80, with its lowest 40 atoms held, in a cell of 1.35 nm² by 22.5 Å, with a dipole correction. Its k-mesh is 2×2 shifted for structures and 3×3 for energies, which are extrapolated from a Gaussian smearing of 0.2 eV. Each energy had a search for lower electronic states. rev-vdW-DF2's also tested for a magnet, and the other methods have spin only where it found one. Wavenumbers are with the slab held still, so by the reduced mass the stretch of a bond to one of its atoms is too low, by up to about half where that atom is much the lighter. Reactants and products are each at their lowest found, and apart, from runs that aren't among those timed here. Atoms count as bonded within 1.22 times the sum of their covalent radii plus 0.1 Å, and hollows of different stacking aren't told apart.", "search": "The learned potential PET-MAD began 18 scans and 40 guesses with the bonds half made, and refined the lowest, which it also tried at 24 other places. Another learned potential climbed from 32 copies of the lowest tops. DFT tried 3 of the lowest paths, and a lower one may exist. Moves between sites and conformers are taken to be faster than the step. One calculator jumped between all these structures, which is the likely cause of any warning on its trajectory's energy.", "known_errors": ["Against 15 barriers of small molecules on Ru, Rh, Ir and NiAl, derived from measurements (three are those of functionals that match molecular beams, one of them RPBE), the mean absolute error was 0.41 eV (46% of the mean size) in rev-vdW-DF2, 0.50 (55%) in r²SCAN+rVV10, 0.35 (39%) in optB88-vdW and 0.16 (18%) in RPBE. On average rev-vdW-DF2 put the 7 from the gas 0.56 eV (77%) too low, the 5 splittings on the surface 0.29 eV (31%) too low and the 3 recombinations 0.28 eV (22%) too high. In rev-vdW-DF2, 29 differences between them of over 0.2 eV (0.87 on average) were 58% off, and 86% had the right sign. So rev-vdW-DF2 missed our pass mark (0.2 eV and 25%, with differences under 50% off and 85% right in sign). RPBE met it. Trends between faces are barely tested. No measured case had a halogen, a precursor or a large ligand, or was on Mo or a silicide.", "A random 162 steps were searched again on PET-MAD alone, about three times as hard and from another seed. In rev-vdW-DF2 its top was over 0.1 eV lower (about 14% of a typical barrier) in 24, and that much higher in 11. Only 10 of the lower ones were converged saddles that lead to the products, and those were at most 0.5 eV lower.", "As a test of the program alone, VASP made r²SCAN+rVV10 single points on the same structures for 1099 steps of smaller fragments without spin. Its barriers differed from our DFT code's by a mean 0.004 eV (0.6% of their mean size), and by at most 0.03."], "outcome": "The top is a saddle that was converged on DFT's forces, with a negative curvature along its mode. DFT relaxations from its two sides gave the structures before and after it. Those could stop at 0.05 eV/Å, so either may be a shelf and no true minimum.", "top_above_the_reactants_eV": {"rev-vdW-DF2": 0.51, "r²SCAN+rVV10": 0.44, "optB88-vdW": 0.61, "RPBE": 0.82, "range": "0.38 eV, 64% of their mean size (0.17 eV without RPBE)"}, "reaction_energy_eV": {"rev-vdW-DF2": -0.27, "r²SCAN+rVV10": -0.37, "optB88-vdW": -0.21, "RPBE": 0.02, "range": "0.39 eV, 179% of their mean size (0.16 eV without RPBE)", "signs": "too near zero to tell"}, "rates": {"about": "By transition-state theory, at kT/h over the highest in free energy of the top and the two sides, with no tunnelling, diffusion or count of equivalent paths. Where two fragments meet, a constant is per site, and is to be multiplied by both coverages. The adsorbate's atoms vibrate harmonically on a rigid slab, with imaginary modes and those under 50 cm⁻¹ raised to that, which understates the entropy of what is loosely bound.", "°C": [200, 300, 400], "forward": {"rev-vdW-DF2_zero_point_change_to_the_top_eV": -0.19, "rev-vdW-DF2_prefactor_over_the_top_at_300_°C_per_s": "8.3e+12", "log10_rate_constant_per_s": {"rev-vdW-DF2": [9.4, 10.1, 10.6], "r²SCAN+rVV10": [10.2, 10.7, 11.1], "optB88-vdW": [8.3, 9.2, 9.8], "RPBE": [6.0, 7.3, 8.2], "range": [4.2, 3.4, 2.9], "range_without_RPBE": [1.9, 1.5, 1.3]}}, "backward": {"rev-vdW-DF2_zero_point_change_to_the_top_eV": -0.02, "rev-vdW-DF2_prefactor_over_the_top_at_300_°C_per_s": "7.3e+12", "log10_rate_constant_per_s": {"rev-vdW-DF2": [4.8, 6.3, 7.3], "r²SCAN+rVV10": [4.5, 6.0, 7.1], "optB88-vdW": [4.3, 5.8, 6.9], "RPBE": [4.5, 6.0, 7.1], "range": [0.5, 0.5, 0.4], "range_without_RPBE": [0.5, 0.5, 0.4]}}}, "in_rev-vdW-DF2": {"apart": {"CH3CNHCH2*": "C to 1 Ru; N to 1 Ru; C to 2 Ru", "CH3CNHCH*": "C to 2 Ru (×2)", "H*": "H to 2 Ru"}, "along_the_path": {"before": {"eV_against_the_top_on_the_structures_mesh": -0.13, "parting_C1–H2_Å": 1.1, "bonded": "C to 1 Ru; N to 1 Ru; C to 2 Ru"}, "top": {"eV_against_the_top_on_the_structures_mesh": 0.0, "parting_C1–H2_Å": 1.38, "bonded": "C to 2 Ru (×2); H to 1 Ru"}, "after": {"eV_against_the_top_on_the_structures_mesh": -0.26, "parting_C1–H2_Å": 2.07, "bonded": "C to 2 Ru (×2); H to 3 Ru"}}, "at_the_top": {"bonds_to_the_slab_Å": {"C1–Ru(s)": [2.09, 2.27], "H2–Ru(s)": [1.79], "C6–Ru(s)": [2.12, 2.16]}, "own_bonds_Å": {"C1–H2": 1.38, "C1–N4": 1.41, "N4–C6": 1.39, "C6–C7": 1.52}, "bader_charge_e": -0.47, "bader_charges_e": {"C1": 0.09, "N4": -1.1, "C6": 0.14, "C7": -0.0}, "work_function_eV": {"clean": 4.87, "with_it": 4.3}, "d_band_centre_of_the_bonded_atoms_when_clean_eV": -1.42, "largest_move_of_a_slab_atom_Å": 0.15, "wavenumbers_cm-1": "515i 136 140 160 187 241 273 364 424 490 535 595 699 890 944 959 1040 1082 1149 1255 1331 1392 1400 1426 1460 2858 2914 2939 2968 3365", "structure_Å": "C1 0.00 0.00 0.81; H2 -1.19 -0.38 0.21; H3 -0.05 -0.81 1.55; N4 -0.24 1.24 1.42; H5 -0.44 1.23 2.43; C6 -0.35 2.47 0.77; C7 -0.85 3.52 1.74; H8 -0.74 4.54 1.33; H9 -1.93 3.38 1.95; H10 -0.30 3.47 2.70; Ru(s) -0.46 -0.20 -1.41; Ru(s) 1.85 0.05 -0.17; Ru(s) -0.78 2.52 -1.35; Ru(s) 1.53 2.77 -0.15"}}, "run_times": ["a search for a fragment's poses with the learned potential PET-MAD (90 atoms): 490 s on 16 vCPUs (Intel Xeon).", "a search for a step's saddles with the learned potential PET-MAD (90 atoms): 932 s on 16 vCPUs (AMD EPYC).", "rev-vdW-DF2 search for a saddle and its ends in our DFT code, with the learned potential PET-MAD choosing the steps (90 atoms): 927 s on 16 vCPUs (AMD EPYC).", "rev-vdW-DF2 relaxation of a slab in our DFT code (80 atoms): 45 s on 16 vCPUs (AMD EPYC).", "rev-vdW-DF2 single point on a slab in our DFT code, with a search for lower electronic states, 3 runs (80 to 90 atoms): 29 to 1,435 s each on 16 vCPUs (AMD EPYC, Intel Xeon).", "r²SCAN+rVV10 single point on a slab in our DFT code, with a search for lower electronic states, 2 runs (80 to 90 atoms): 156 to 202 s each on 16 vCPUs (AMD EPYC).", "optB88-vdW single point on a slab in our DFT code, with a search for lower electronic states, 2 runs (80 to 90 atoms): 54 to 75 s each on 16 vCPUs (AMD EPYC).", "RPBE single point on a slab in our DFT code, with a search for lower electronic states, 2 runs (80 to 90 atoms): 37 to 105 s each on 16 vCPUs (AMD EPYC, Intel Xeon).", "searches for saddles and their ends with a learned potential, and not DFT (90 atoms): 14 s on one shared H100.", "rev-vdW-DF2 force constants of an adsorbate by finite differences in our DFT code, 2 runs (90 atoms): 1,197 to 1,679 s each on 16 vCPUs (Intel Xeon)."]}